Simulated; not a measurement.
{"formula": "C14H15Cl2HgN3", "space_group": "P-1", "property": "spin–orbit splittings at the band edges", "method": {"name": "r²SCAN with spin–orbit coupling", "program": "dft", "known_error": "In our tests on 11 semiconductors with no atom heavier than tellurium, r²SCAN's split-off energies were typically 5% under the measured ones (in Carrier and Wei, arXiv:cond-mat/0403409), while its gaps are usually too narrow, and its spin splittings have had only one test against measurement (Sakano et al., arXiv:1205.3005)."}, "notes": ["The bands, and so the gap, were made self-consistent with spin–orbit coupling, with no atom moved.", "The crystal has an inversion, which with time reversal keeps every level twofold, so no band's spins are split.", "Coordinates of k are in the reciprocal axes of the conventional cell."], "caution": "The crystal's structure or ground state is in some doubt; see the notes after the results.", "structure": {"cell": {"a": 8.537, "b": 8.915, "c": 10.137, "alpha": 74.15, "beta": 80.11, "gamma": 81.14}, "sites": [["N", "2i", 0.0855, 0.1993, 0.4102], ["N", "2i", 0.2388, 0.012, 0.5485], ["N", "2i", 0.3855, 0.3526, 0.9344], ["H", "2i", 0.0211, 0.7476, 0.9029], ["H", "2i", 0.0548, 0.622, 0.7036], ["H", "2i", 0.1465, -0.0055, 0.1171], ["H", "2i", 0.1501, 0.4502, 0.9893], ["H", "2i", 0.2396, 0.5256, 0.8172], ["H", "2i", 0.275, 0.8716, 0.3283], ["H", "2i", 0.2642, 0.9933, 0.809], ["H", "2i", 0.2977, 0.5808, 0.955], ["H", "2i", 0.2968, 0.4452, 0.1691], ["H", "2i", 0.4052, 0.8359, 0.4895], ["H", "2i", 0.3836, 0.8855, 0.0229], ["H", "2i", 0.389, 0.3686, 0.7253], ["H", "2i", 0.4179, 0.3374, 0.3792], ["H", "2i", 0.4199, 0.6761, 0.2193], ["H", "2i", 0.4462, 0.1773, 0.8244], ["Hg", "2i", 0.0538, 0.2879, 0.5931], ["C", "2i", 0.0173, 0.267, 0.2964], ["C", "2i", 0.0374, 0.1975, 0.1876], ["C", "2i", 0.1323, 0.0539, 0.1992], ["C", "2i", 0.1805, 0.0613, 0.4241], ["C", "2i", 0.2041, 0.985, 0.3169], ["C", "2i", 0.2613, 0.4846, 0.9242], ["C", "2i", 0.3512, 0.8951, 0.5707], ["C", "2i", 0.3606, 0.8978, 0.8147], ["C", "2i", 0.3923, 0.3496, 0.1721], ["C", "2i", 0.4146, 0.8367, 0.6981], ["C", "2i", 0.4274, 0.8371, 0.9348], ["C", "2i", 0.4474, 0.2897, 0.0541], ["C", "2i", 0.4543, 0.3021, 0.8099], ["C", "2i", 0.4607, 0.2878, 0.2911], ["Cl", "2i", -0.0003, 0.2855, 0.8306], ["Cl", "2i", 0.2299, 0.5353, 0.4947]], "relaxed_in": "r²SCAN+rVV10", "starting_structure": "a measured one from the Crystallography Open Database"}, "values": {"r²SCAN_gap_without_the_coupling_eV": 1.91, "r²SCAN_gap_with_the_coupling_eV": 1.91, "valence_top_at": "zone-boundary point k = (0, 0, 0.5)", "conduction_bottom_at": "Γ", "valence_spin_splitting_meV": 0, "valence_spin_splitting_coefficient_α_eV_Å": 0, "conduction_spin_splitting_meV": 0, "conduction_spin_splitting_coefficient_α_eV_Å": 0}, "ground_state": {"method": "r²SCAN+rVV10", "program": "dft", "energy_above_hull_meV_per_atom": 218, "magnetic_order": "none"}, "notes_on_the_results": {"notes": ["Without the coupling, neither edge is a threefold level that lies clear of the other bands, so no split-off energy is given.", "The remaining notes are on the crystal's structure and ground state.", "Its volume ends 6% smaller than in the measured structure from which it began. The calculation leaves out thermal and zero-point expansion.", "In our tests on crystals of molecules, so narrow a gap in r²SCAN+rVV10 was typically 25 to 40% narrower than HSE06's, which may itself be too narrow."]}, "run_times": {"this_property": ["r²SCAN single point, 2 runs (70 atoms): 13 s (18 k-points) and 39 s (60 k-points) on 16 vCPUs (Intel Xeon).", "r²SCAN single point with band energies, 2 runs (70 atoms, 18 k-points): 17 s (bands at 69 k-points) and 39 s (bands at 29 k-points) on 16 vCPUs.", "r²SCAN+SOC single point with band energies (70 atoms, 18 k-points, with a search for the band edges over many further k-points): 90 s on 16 vCPUs (Intel Xeon).", "Together these used 53 vCPU-minutes."]}}